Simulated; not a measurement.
{"formula": "CaAgBi", "space_group": "P6_3mc", "property": "point defect", "of": {"defect": "Ag on Ca's site"}, "method": {"name": "r²SCAN+rVV10 supercell at one k-point, searched from several starting structures in PBEsol, corrected for its size, and set against HSE06's band edges", "program": "VASP 6.6.1, with our DFT code for the band edges and the permittivity, and pydefect 0.10.1 for the correction", "known_error": "This sort of defect wasn't checked systematically, but donors' levels deeper than 0.1 eV were 0.4 eV from measured ones on average, and anion vacancies' 0.6 eV; formation energies were 0.5 eV off for Schottky and Frenkel pairs, nearly all in halides, and a like calculation of neutral oxygen vacancies was 0.8 eV off; those tests had no host whose gap r²SCAN closes."}, "notes": ["Where Ag has a partly filled d or f shell, its levels are less sure, since r²SCAN misplaces such a shell."], "caution": "Some of these results are doubtful; see the notes after them.", "structure": {"cell": {"a": 4.826, "c": 7.761}, "sites": [["Ca", "2a", 0, 0, 0], ["Ag", "2b", "1/3", "2/3", 0.1828], ["Bi", "2b", "1/3", "2/3", 0.7842]], "relaxed_in": "r²SCAN+rVV10", "starting_structure": "a calculated one from the Materials Project"}, "values": {"host_band_gap_eV": 0.13, "stable_charges": [0, -1], "transition_levels": [{"charges": "0/-1", "above_valence_band_eV": 0.0, "below_conduction_band_eV": 0.12, "kind": "shallow acceptor"}], "formation_energy_with_fermi_level_at_valence_band_top_eV": {"0": 0.43, "-1": 0.44, "-2": 0.86, "-3": 1.46}, "formation_energy_with_fermi_level_in_mid_gap_eV": 0.37, "growth_for_these_energies": {"favours_the_defect": "most", "chemical_potentials_from_elements_at_0_K_eV": {"Ag": 0.0, "Ca": -1.95}, "in_equilibrium_with": ["elemental Ag", "elemental Bi"]}, "opposite_growth": {"chemical_potentials_from_elements_at_0_K_eV": {"Ag": 0.0, "Ca": -1.4}, "in_equilibrium_with": ["elemental Ag", "solid Ca₅Bi₄ from our own calculations"], "adds_to_formation_energy_eV": 0.55}}, "ground_state": {"method": "r²SCAN+rVV10", "program": "our DFT code", "energy_above_hull_meV_per_atom": 0, "magnetic_order": "none"}, "notes_on_the_results": {"notes": ["Charges from +1 to −3 were calculated, in a supercell of 48 atoms whose images lie 9.7 Å apart. There, at one mean-value k-point, away from Γ, VASP relaxed 18 defect structures with PBEsol, and then, with r²SCAN+rVV10, the best at each charge that the defect held. A relaxation stops, often at its first step in the second functional, once it is predicted to gain under 4 meV more in the first or 8 meV in the second, and that gain is counted. One that runs out of steps may have up to 50 meV left. The size correction (after Kumagai and Oba) uses a static permittivity of 27 to 34 by axis, from our DFT code's perturbation theory with r²SCAN. That functional gives this crystal a direct gap of only 0.12 eV, so the permittivity is a rough one, from a coarse k-mesh that avoids the points of high symmetry.", "Aligned by the mean electrostatic potential, HSE06's valence-band top lies 0.10 eV below r²SCAN+rVV10's, and its conduction-band bottom 0.06 eV below r²SCAN+rVV10's, whose gap is 0.09 eV with the supercell's settings. Spin–orbit coupling is left out, and may narrow that gap by up to about 1 eV. Unless it is said below, a deep level stays put while those edges move, so its depth changes by that edge's shift.", "The level (0/−1) is shallow: no deeper state of its hole was found by a search that began in PBEsol, and a hydrogen-like model with a calculated band mass of 0.26 free-electron masses binds it by under 0.01 eV.", "At a charge of −1, it has 3 Ag at 2.82 to 2.85 Å, 3 Bi at 2.90 Å and 3 Ca at 3.69 to 3.86 Å, where Ca had 6 Ag at 3.13 to 3.72 Å, 6 Bi at 3.25 to 3.55 Å and 2 Ca at 3.88 Å (of which 1 Ca is now 4.16 Å away, 3 Ag are now 4.27 to 4.41 Å away and 3 Bi are now 4.35 to 4.40 Å away), and lies 1.4 Å off the site.", "At a charge of −3 it or the atoms near it can rearrange, but the best such structure that was found misses being stable by 0.77 eV where it comes nearest: it has 4 Ag at 2.76 to 2.98 Å, 3 Bi at 2.96 to 3.08 Å and 2 Ca at 3.60 to 3.89 Å, where Ca had 6 Ag at 3.13 to 3.72 Å, 6 Bi at 3.25 to 3.55 Å and 2 Ca at 3.88 Å (of which 2 Ag are now 4.08 Å away and 3 Bi are now 3.78 to 4.12 Å away), and lies 0.8 Å off the site, and one Ag atom has moved 1.1 Å towards the defect's site.", "At a charge of −2, where it isn't stable, the last carriers may be the band's own, which only so small a cell holds near the defect. With so narrow a gap in r²SCAN the bands are far from parabolic, so the band mass is rough, and so is a shallow level's depth. Only the nearest neighbours are listed, so longer bonds may be left out.", "The remaining notes are on the crystal's structure and ground state.", "In r²SCAN+rVV10, a gap as narrow as this crystal's is often half the real one, or less.", "Spin–orbit coupling takes the ground state's density of states at the Fermi level from 0.00 to 0.04 per eV per atom."]}, "run_times": {"this_property": ["Our DFT code, r²SCAN single point, 2 runs (6 atoms): 6 s (75 k-points) and 9 s (320 k-points) on 4 vCPUs (AMD EPYC).", "Our DFT code, r²SCAN single point with band energies, 6 runs (6 atoms): from 9 s (196 k-points, bands at 3 k-points) to 20 s (196 k-points, bands at 88 k-points) on 4 vCPUs (AMD EPYC), summing to 73 s.", "Our DFT code, HSE06 single point with band energies, 4 runs (6 atoms, 144 k-points): from 43 s (bands at 2 k-points) to 2.6 min (bands at 13 k-points) on 16 vCPUs (AMD EPYC), summing to 8.4 min.", "Our DFT code, r²SCAN DFPT permittivity and Born charges with their ground state (6 atoms, 75 k-points): 3.6 min on 4 vCPUs (AMD EPYC).", "Our DFT code, r²SCAN DFPT Γ-point phonons with their ground state (6 atoms, 75 k-points): 12 min on 4 vCPUs (AMD EPYC).", "pydefect, finite-size charge corrections, 18 runs: 2 to 3 s each on 4 vCPUs, summing to 49 s.", "Its runs, timed or not, include those on the perfect crystal, and any on an element, but not those behind its hull of competing phases."]}}